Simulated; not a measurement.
{"layers_of": "Al", "formula": "Al", "series": "Only the coverage changes.", "face": "Co(0001)", "about": "Part of a network of reactions for the thermal atomic layer deposition of Co on itself. The slab was cut from the crystal at rev-vdW-DF2's lattice (a = 2.478, c = 4.003 Å), and is 6.0 Å thick, with its lowest 50% of atoms held. It's a magnet in rev-vdW-DF2, with up to 1.7 μB on an atom, and the learned potentials that proposed its structures take no spin. In rev-vdW-DF2's tests of this slab with Cl, CO and an adatom, a finer k-mesh than the energies' moved an energy of adsorption by up to 0.02 eV (1.2%), a wider cell (where the site was the same) by 0.01 eV (0.7%), and more held layers by 0.02 eV (0.9%), where the percentages are of those energies' mean size. r²SCAN+rVV10 makes the clean slab a stronger magnet than rev-vdW-DF2 does (1.80 μB an atom against 1.67), and can stand apart on it: counted from CH₄ and H₂, it puts a C atom 0.67 eV higher, against at most 0.13 on the pure metals without spin.", "method": "Plane-wave PAW DFT in our DFT code. rev-vdW-DF2 made the structures and vibrations, from starts that learned potentials proposed, and r²SCAN+rVV10, optB88-vdW and RPBE are single points on those structures. optB88-vdW is close kin to rev-vdW-DF2, so their agreement shows little. RPBE has no dispersion, so it binds large fragments too weakly, to the slab and to each other. A star marks what is adsorbed. Energies are electronic, with no zero-point energy unless they say so. PET-MAD ran with D3 dispersion. The slab is Co64, with its lowest 32 atoms held, in a cell of 0.85 nm² by 22.5 Å, with a dipole correction. Its k-mesh is 2×2 shifted for structures and 3×3 shifted for energies, which are extrapolated from a Gaussian smearing of 0.2 eV. Each energy had a search for lower electronic states. rev-vdW-DF2's also tested for a magnet, and the other methods have spin only where it found one. Each layer is the lowest that was found with every copy whole and touching the slab, and with no atom of the slab over about 1.8 Å from its site. It has to repeat with the cell, so an order that doesn't fit is missed. Copies may not come within bonding distance, of about 1.25 single bonds, except by metal, Si or B atoms, or as bare P. Nothing here tests a layer against breaking up, or against a compound of the film.", "known_errors": ["Against 9 binding energies of H, O and small molecules on Ru, Rh and Ir, derived from measurements, the mean absolute error was 0.33 eV (29% of the mean size) in rev-vdW-DF2, 0.49 (43%) in r²SCAN+rVV10, 0.33 (29%) in optB88-vdW and 0.29 (25%) in RPBE. In rev-vdW-DF2, all of them were too strong. RPBE's error is mostly that of NH₃ and two alkanes, which it binds too weakly or not at all. In rev-vdW-DF2, 7 differences between them of over 0.2 eV (0.61 on average) were 25% off, and 100% had the right sign. So rev-vdW-DF2 missed our pass mark (0.2 eV and 25%, with differences under 50% off and 85% right in sign). Trends between faces are barely tested. No measured case had a halogen, a precursor or a large ligand, or was on Mo or a compound.", "Against the 7 densest layers seen in vacuum on Ru and Rh, the mean absolute error was 0.10 of a layer (17% of the mean size) in rev-vdW-DF2, 0.14 (23%) in r²SCAN+rVV10, 0.10 (17%) in optB88-vdW and 0.08 (14%) in RPBE. Ours end where one more molecule binds by under 30 kT, partly at assumed temperatures, and Cl's and Br's were 56% and 31% too dense in rev-vdW-DF2, though slow sticking may limit the measured ones. Against 2 measured falls of binding with coverage on Ru, the mean absolute error was 0.18 eV (41% of the mean size) in rev-vdW-DF2, 0.15 (34%) in r²SCAN+rVV10, 0.18 (40%) in optB88-vdW and 0.07 (16%) in RPBE. So rev-vdW-DF2 met our pass mark (20% in the layers, and 0.2 eV and 50% in the falls). No measured case was of a large ligand, or on Mo or a compound.", "For 42 random fragments and faces, a search twice as long from another seed differed by 0.010 eV a copy on average over 216 counts (4% of their mean change with coverage), and 0.24 at worst, where no atom of the slab had moved by over 0.8 Å. Where one had, it was 0.037 eV a copy on average over 69 counts (11% of their mean change with coverage), and 0.23 at worst.", "In 54 random cases with no spin in the narrower cells, VASP's r²SCAN+rVV10 gave the changes in a copy's mean energy with coverage within 0.011 eV of this program's on average (2.4% of their mean size), and 0.05 eV at worst."], "search": "At each count the learned potential PET-MAD began 64 to 112 relaxations, of ordered and random arrangements and of changes to the lowest. Another learned potential also ranked the lowest, with short anneals. DFT relaxed up to 4 of each count, and a lower one may exist.", "reaction": "Al(solid) → Al*", "how_to_read": "A further copy's energy is the mean for those added since the row before. Structures have z from the clean slab's highest atom. Only the last listed copy vibrates, with everything else still, and it needn't be a typical one.", "clean_face_in_rev-vdW-DF2": {"sides_Å": [[9.91, 0.0], [-4.96, 8.58]], "repeats_of_its_smallest_cell": 16, "work_function_eV": 5.21, "highest_atoms_Å": "Co 0.00 1.43 -1.94; Co -1.24 3.57 -1.94; Co -2.48 5.72 -1.94; Co -3.72 7.87 -1.94; Co 2.48 1.43 -1.94; Co 1.24 3.57 -1.94; Co 0.00 5.72 -1.94; Co -1.24 7.87 -1.94; Co 4.96 1.43 -1.94; Co 3.72 3.57 -1.94; Co 2.48 5.72 -1.94; Co 1.24 7.87 -1.94; Co 7.44 1.43 -1.94; Co 6.20 3.58 -1.94; Co 4.96 5.72 -1.94; Co 3.72 7.87 -1.94; Co 1.24 0.71 0.00; Co 0.00 2.86 0.00; Co -1.24 5.01 0.00; Co -2.48 7.15 0.00; Co 3.72 0.72 0.00; Co 2.47 2.86 0.00; Co 1.24 5.01 0.00; Co 0.00 7.15 0.00; Co 6.19 0.71 0.00; Co 4.95 2.86 0.00; Co 3.72 5.01 0.00; Co 2.48 7.15 0.00; Co 8.67 0.71 0.00; Co 7.43 2.86 0.00; Co 6.19 5.01 0.00; Co 4.95 7.15 0.00"}, "layers": [{"copies": 1, "per_nm²": 1.2, "each_further_copy_eV": {"rev-vdW-DF2": -0.34, "r²SCAN+rVV10": 0.01, "optB88-vdW": -0.41, "RPBE": 0.01, "range": "0.42 eV, 218% of their mean size (0.42 eV without RPBE)", "signs": "too near zero to tell"}, "in_rev-vdW-DF2": {"copies_by_their_bonds": {"Al to 3 Co": 1}, "bonds_to_the_slab_Å": {"Al–Co": "2.38"}, "mean_bader_charge_e": 0.88, "work_function_eV": 4.75, "moment_of_the_cell_μB": {"clean": 106.89, "with_it": 105.93}, "largest_move_of_a_slab_atom_Å": 0.05, "the_last_copy's_wavenumbers_cm-1": "113 114 271", "structure_Å": "Al 4.96 1.43 1.86"}}, {"copies": 4, "per_nm²": 4.7, "each_further_copy_eV": {"rev-vdW-DF2": -0.61, "r²SCAN+rVV10": -0.52, "optB88-vdW": -0.66, "RPBE": -0.41, "range": "0.25 eV, 45% of their mean size (0.14 eV without RPBE)", "signs": "agree"}, "mean_of_all_copies_eV": {"rev-vdW-DF2": -0.55, "r²SCAN+rVV10": -0.39, "optB88-vdW": -0.59, "RPBE": -0.31}, "in_rev-vdW-DF2": {"copies_by_their_bonds": {"Al to 3 Co": 4}, "bonds_to_the_slab_Å": {"Al–Co": "2.42 to 2.54"}, "to_the_nearest_other_copy_Å": "2.72", "contacts_of_bonding_length_between_copies": {"Al–Al": 4}, "mean_bader_charge_e": 0.72, "work_function_eV": 4.59, "moment_of_the_cell_μB": {"clean": 106.89, "with_it": 103.38}, "largest_move_of_a_slab_atom_Å": 0.04, "the_last_copy's_wavenumbers_cm-1": "102 226 253", "structure_Å": "Al 2.48 1.30 1.97; Al 7.44 1.30 1.97; Al 0.00 0.18 1.98; Al 0.00 8.76 1.98"}}, {"copies": 6, "per_nm²": 7.1, "each_further_copy_eV": {"rev-vdW-DF2": -0.96, "r²SCAN+rVV10": -0.94, "optB88-vdW": -0.96, "RPBE": -0.81, "range": "0.15 eV, 16% of their mean size (0.02 eV without RPBE)", "signs": "agree"}, "mean_of_all_copies_eV": {"rev-vdW-DF2": -0.68, "r²SCAN+rVV10": -0.57, "optB88-vdW": -0.72, "RPBE": -0.47}, "in_rev-vdW-DF2": {"copies_by_their_bonds": {"Al to 3 Co": 6}, "bonds_to_the_slab_Å": {"Al–Co": "2.42 to 2.50"}, "to_the_nearest_other_copy_Å": "2.62 to 2.63", "contacts_of_bonding_length_between_copies": {"Al–Al": 9}, "mean_bader_charge_e": 0.67, "work_function_eV": 4.56, "moment_of_the_cell_μB": {"clean": 106.89, "with_it": 101.86}, "largest_move_of_a_slab_atom_Å": 0.04, "the_last_copy's_wavenumbers_cm-1": "143 241 291", "structure_Å": "Al -1.23 3.70 2.00; Al 5.06 0.06 2.00; Al -2.57 1.36 2.00; Al -1.24 6.32 2.00; Al -2.58 8.64 2.00; Al 0.11 1.37 1.99"}}, {"copies": 8, "per_nm²": 9.4, "each_further_copy_eV": {"rev-vdW-DF2": -0.96, "r²SCAN+rVV10": -0.74, "optB88-vdW": -1.01, "RPBE": -0.62, "range": "0.39 eV, 47% of their mean size (0.27 eV without RPBE)", "signs": "agree"}, "mean_of_all_copies_eV": {"rev-vdW-DF2": -0.75, "r²SCAN+rVV10": -0.62, "optB88-vdW": -0.79, "RPBE": -0.51}, "in_rev-vdW-DF2": {"copies_by_their_bonds": {"Al to 3 Co": 8}, "bonds_to_the_slab_Å": {"Al–Co": "2.46"}, "to_the_nearest_other_copy_Å": "2.85", "contacts_of_bonding_length_between_copies": {"Al–Al": 12}, "work_function_eV": 4.64, "moment_of_the_cell_μB": {"clean": 106.89, "with_it": 99.7}, "largest_move_of_a_slab_atom_Å": 0.03, "the_last_copy's_wavenumbers_cm-1": "173 179 250", "structure_Å": "Al -1.22 3.57 2.00; Al -1.23 6.44 2.01; Al 1.25 2.14 2.01; Al -3.70 7.86 2.00; Al 1.26 7.86 2.00; Al 6.20 2.14 2.01; Al 3.72 6.44 2.01; Al 3.74 3.57 2.00"}}, {"copies": 10, "per_nm²": 11.8, "each_further_copy_eV": {"rev-vdW-DF2": -0.68, "r²SCAN+rVV10": -0.91, "optB88-vdW": -0.61, "RPBE": -0.66, "range": "0.30 eV, 42% of their mean size (0.30 eV without RPBE)", "signs": "agree"}, "mean_of_all_copies_eV": {"rev-vdW-DF2": -0.74, "r²SCAN+rVV10": -0.67, "optB88-vdW": -0.75, "RPBE": -0.54}, "in_rev-vdW-DF2": {"copies_by_their_bonds": {"Al to 3 Co": 10}, "bonds_to_the_slab_Å": {"Al–Co": "2.43 to 2.62"}, "to_the_nearest_other_copy_Å": "2.59 to 2.72", "contacts_of_bonding_length_between_copies": {"Al–Al": 21}, "work_function_eV": 4.56, "moment_of_the_cell_μB": {"clean": 106.89, "with_it": 100.37}, "largest_move_of_a_slab_atom_Å": 0.04, "the_last_copy's_wavenumbers_cm-1": "174 224 309", "structure_Å": "Al 1.25 2.29 2.06; Al 6.19 3.58 2.12; Al 7.50 1.17 2.04; Al 4.84 8.50 2.06; Al 3.47 3.65 2.05; Al 4.89 1.18 2.05; Al 4.77 5.90 2.05; Al -2.33 8.50 2.07; Al -0.99 3.65 2.04; Al -2.30 5.91 2.05"}}, {"copies": 12, "per_nm²": 14.1, "each_further_copy_eV": {"rev-vdW-DF2": -0.7, "r²SCAN+rVV10": -0.72, "optB88-vdW": -0.67, "RPBE": -0.5, "range": "0.22 eV, 34% of their mean size (0.05 eV without RPBE)", "signs": "agree"}, "mean_of_all_copies_eV": {"rev-vdW-DF2": -0.73, "r²SCAN+rVV10": -0.68, "optB88-vdW": -0.74, "RPBE": -0.53}, "in_rev-vdW-DF2": {"copies_by_their_bonds": {"Al to 3 Co": 12}, "bonds_to_the_slab_Å": {"Al–Co": "2.46 to 2.63"}, "to_the_nearest_other_copy_Å": "2.59 to 2.61", "contacts_of_bonding_length_between_copies": {"Al–Al": 27}, "work_function_eV": 4.57, "moment_of_the_cell_μB": {"clean": 106.89, "with_it": 99.76}, "largest_move_of_a_slab_atom_Å": 0.04, "the_last_copy's_wavenumbers_cm-1": "212 242 288", "structure_Å": "Al 1.47 8.00 2.05; Al 5.07 4.35 2.09; Al 2.37 4.36 2.09; Al 0.11 5.66 2.09; Al -2.59 5.66 2.09; Al 1.01 2.01 2.05; Al 6.43 2.01 2.06; Al -1.23 8.00 2.09; Al -1.25 3.31 2.05; Al 3.71 2.02 2.10; Al 3.73 6.71 2.05; Al 5.97 8.01 2.06"}}, {"copies": 13, "per_nm²": 15.3, "each_further_copy_eV": {"rev-vdW-DF2": -0.12, "r²SCAN+rVV10": -0.17, "optB88-vdW": -0.07, "RPBE": -0.13, "range": "0.10 eV, 82% of their mean size (0.10 eV without RPBE)", "signs": "agree"}, "mean_of_all_copies_eV": {"rev-vdW-DF2": -0.69, "r²SCAN+rVV10": -0.64, "optB88-vdW": -0.69, "RPBE": -0.5}, "in_rev-vdW-DF2": {"copies_by_their_bonds": {"Al to 3 Co": 12, "Al to 1 Co": 1}, "bonds_to_the_slab_Å": {"Al–Co": "2.46 to 2.65"}, "to_the_nearest_other_copy_Å": "2.60 to 2.71", "contacts_of_bonding_length_between_copies": {"Al–Al": 33}, "mean_bader_charge_e": 0.49, "work_function_eV": 4.43, "moment_of_the_cell_μB": {"clean": 106.89, "with_it": 99.6}, "largest_move_of_a_slab_atom_Å": 0.07, "the_last_copy_is_bonded": "Al to 3 Co", "the_last_copy's_wavenumbers_cm-1": "221 273 280", "structure_Å": "Al 2.59 4.36 2.11; Al 1.24 2.02 2.11; Al 6.19 0.72 2.72; Al 4.84 5.66 2.10; Al -3.72 8.00 2.10; Al 8.47 2.03 2.04; Al -2.37 5.66 2.11; Al -0.12 4.36 2.11; Al 3.51 7.99 2.04; Al 1.24 6.68 2.04; Al 6.19 3.35 2.04; Al -1.04 7.99 2.04; Al 3.92 2.03 2.04"}}, {"copies": 14, "per_nm²": 16.5, "each_further_copy_eV": {"rev-vdW-DF2": 1.77, "r²SCAN+rVV10": 1.58, "optB88-vdW": 1.76, "RPBE": 2.15, "range": "0.57 eV, 31% of their mean size (0.19 eV without RPBE)", "signs": "agree"}, "mean_of_all_copies_eV": {"rev-vdW-DF2": -0.51, "r²SCAN+rVV10": -0.48, "optB88-vdW": -0.51, "RPBE": -0.31}, "in_rev-vdW-DF2": {"copies_by_their_bonds": {"Al to 3 Co": 14}, "bonds_to_the_slab_Å": {"Al–Co": "2.43 to 2.60"}, "to_the_nearest_other_copy_Å": "2.42 to 2.60", "contacts_of_bonding_length_between_copies": {"Al–Al": 36}, "work_function_eV": 4.4, "moment_of_the_cell_μB": {"clean": 106.89, "with_it": 100.09}, "largest_move_of_a_slab_atom_Å": 0.05, "the_last_copy's_wavenumbers_cm-1": "185 275 370", "structure_Å": "Al -3.71 7.88 2.11; Al 2.43 1.49 2.14; Al -0.01 4.30 2.02; Al 3.64 3.59 2.14; Al 7.47 1.49 2.15; Al 1.20 7.81 2.15; Al 4.95 1.43 2.09; Al 6.25 3.59 2.14; Al 2.24 5.60 2.08; Al -1.22 7.81 2.14; Al -0.01 1.70 2.09; Al 3.69 7.88 2.11; Al 4.95 5.71 2.10; Al -2.26 5.60 2.07"}}, {"copies": 16, "per_nm²": 18.8, "each_further_copy_eV": {"rev-vdW-DF2": 0.93, "r²SCAN+rVV10": 0.91, "optB88-vdW": 1.01, "RPBE": 1.15, "range": "0.24 eV, 24% of their mean size (0.10 eV without RPBE)", "signs": "agree"}, "mean_of_all_copies_eV": {"rev-vdW-DF2": -0.33, "r²SCAN+rVV10": -0.31, "optB88-vdW": -0.32, "RPBE": -0.13}, "in_rev-vdW-DF2": {"copies_by_their_bonds": {"Al to 3 Co": 16}, "bonds_to_the_slab_Å": {"Al–Co": "2.53 to 2.55"}, "to_the_nearest_other_copy_Å": "2.48", "contacts_of_bonding_length_between_copies": {"Al–Al": 48}, "work_function_eV": 4.17, "moment_of_the_cell_μB": {"clean": 106.89, "with_it": 99.17}, "largest_move_of_a_slab_atom_Å": 0.02, "the_last_copy's_wavenumbers_cm-1": "135 399 400", "structure_Å": "Al -3.72 7.87 2.10; Al 2.48 1.43 2.11; Al -1.24 3.58 2.10; Al 3.72 3.58 2.11; Al 7.43 1.43 2.10; Al 1.24 7.87 2.11; Al 4.95 1.43 2.10; Al 6.19 3.58 2.10; Al 2.48 5.72 2.10; Al -1.24 7.87 2.10; Al 0.00 1.43 2.10; Al 3.72 7.87 2.10; Al 4.95 5.72 2.10; Al -2.48 5.72 2.11; Al 1.24 3.58 2.10; Al 0.00 5.72 2.10"}}], "denser_layers": "With 17 copies PET-MAD's relaxations left no such layer: a copy rose out of contact with the slab (32 starts). DFT didn't try that count. So the last row is where the search ended, and a real layer may saturate before or after it.", "unevenness": "In rev-vdW-DF2 these counts lie above patches of a thinner and a denser layer: 4 (0.83 eV a cell), 6 (0.42 eV a cell), 14 (0.56 eV a cell). Either the copies gather into islands, or the cell or the search missed a lower arrangement.", "whether_the_methods_agree_on_further_copies": {"margin_eV": 0.05, "on_each_member's_sign": {"agree": 8, "disagree": 0, "too_close_to_tell": 1}, "on_each_pair's_order": {"agree": 28, "disagree": 3, "too_close_to_tell": 5}}, "doubts": ["Some of these results are doubtful; see the notes after them."], "notes_on_the_results": {"doubts": ["The layer of 6 changes the cell's moment by -5.0 μB in rev-vdW-DF2, but by -2.5 in r²SCAN+rVV10, so their magnetic states may differ.", "The layer of 8 changes the cell's moment by -7.2 μB in rev-vdW-DF2, but by -3.5 in r²SCAN+rVV10, so their magnetic states may differ.", "The layer of 10 changes the cell's moment by -6.5 μB in rev-vdW-DF2, but by -2.4 in r²SCAN+rVV10, so their magnetic states may differ.", "The layer of 12 changes the cell's moment by -7.1 μB in rev-vdW-DF2, but by -2.7 in r²SCAN+rVV10, so their magnetic states may differ.", "The layer of 13 changes the cell's moment by -7.3 μB in rev-vdW-DF2, but by -3.2 in r²SCAN+rVV10, so their magnetic states may differ.", "The layer of 14 changes the cell's moment by -6.8 μB in rev-vdW-DF2, but by -2.4 in r²SCAN+rVV10, so their magnetic states may differ.", "The layer of 16 changes the cell's moment by -7.7 μB in rev-vdW-DF2, but by -1.6 in r²SCAN+rVV10, so their magnetic states may differ."]}, "run_times": ["a search for a fragment's layers with the learned potential PET-MAD (84 atoms): 1,357 s on 16 vCPUs (AMD EPYC).", "anneals by molecular dynamics, and relaxations with a learned potential, and not DFT, 9 runs (65 to 80 atoms): 75 to 186 s each on one shared H100.", "relaxations with a learned potential, and not DFT, 9 runs (65 to 80 atoms): 1 to 2 s each on one shared H100.", "rev-vdW-DF2 relaxation of a slab in our DFT code, 35 runs (64 to 80 atoms): 80 to 497 s each on 16 vCPUs (AMD EPYC, Intel Xeon).", "rev-vdW-DF2 single point on a slab in our DFT code, with a search for lower electronic states, 11 runs (64 to 80 atoms): 119 to 294 s each on 16 vCPUs (AMD EPYC, Intel Xeon).", "r²SCAN+rVV10 single point on a slab in our DFT code, with a search for lower electronic states, 10 runs (64 to 80 atoms): 241 to 941 s each on 16 vCPUs (AMD EPYC, Intel Xeon).", "optB88-vdW single point on a slab in our DFT code, with a search for lower electronic states, 10 runs (64 to 80 atoms): 132 to 762 s each on 16 vCPUs (AMD EPYC, Intel Xeon).", "RPBE single point on a slab in our DFT code, with a search for lower electronic states, 10 runs (64 to 80 atoms): 124 to 248 s each on 16 vCPUs (AMD EPYC, Intel Xeon).", "rev-vdW-DF2 force constants of an adsorbate by finite differences in our DFT code, 9 runs (65 to 80 atoms): 108 to 428 s each on 16 vCPUs (AMD EPYC, Intel Xeon)."]}